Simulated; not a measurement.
{"material": "amorphous Si₈₂Ca₁₈ oxide", "family": "silicate glasses and oxynitrides", "design": {"base": "Si", "second": "Ca", "second_percent": 18, "third": null, "third_percent": 0, "fourth": null, "fourth_percent": 0, "nitrogen": 0}, "nominal_atomic_percent": {"Ca": 6.38, "O": 64.54, "Si": 29.08}, "method": "One cell of this glass, which learned potentials quenched from the melt and DFT then relaxed. One cell's values scatter about the glass's. Springs kept the hot anions from pairing. So fast a quench leaves more disorder than a real glass has, and the composition may really crystallise or unmix. VASP then calculated the cells in r²SCAN+rVV10 at one k-point, without spin. A cell counts as relaxed if no force is over 0.15 eV/Å. A learned potential proposes how the ions follow a strain or a field, and directions in which it slides are pinned. That can leave one cell's modulus a fifth too high. The moduli are Voigt's averages, an upper bound. Neighbours are counted within 1.32 times the cation's usual distance to its three nearest anions, and their means are over the cations. The mean bond length averages each kind of bond's median. The formation energy is from the elements' crystals and molecules, whose runs had their own cutoff and k-meshes, with no correction. The electrons' responses are plain r²SCAN's. The spectrum is of independent electrons on a finer mesh, with the empty bands raised by HSE06's shift. Tauc's line is fitted where α is 30,000 to 200,000 per cm, and no gap is given where it ends well below the cells' lowest transitions. The index is at 633 nm, from ε∞ in a finite field, with that spectrum's dispersion.", "check_against_measurements": {"summary": "Against measurements on dense films and bulk glasses of oxides and oxynitrides, this method's mean error, and its root-mean-square error in a change, were: density 1% low and 5% (45 cases); Young's modulus 18% low and 21% (29 cases); index 1% high and 3% (34 cases); dielectric constant κ 3% low and 37% (76 cases); Tauc gap 13% low and 23% (31 cases, and 1 with no value). Over amorphous materials of all sorts, they were 1% high and 2% for 50 bond lengths, and 1% high and 13% for 53 coordination numbers. No formation energy or thermal conductivity was compared.", "properties": {"density": {"bar": "met", "least_change_taken_as_resolved": "12%"}, "Young's modulus": {"bar": "missed, with an error in a change of 21% (23% among films), against a bar of 11% and 64% for predicting no change", "least_change_taken_as_resolved": "26%"}, "refractive index": {"bar": "missed, with an error in a change of 4.1% among films, against a bar of 3.5% and 19% for predicting no change", "least_change_taken_as_resolved": "7%"}, "dielectric constant κ": {"bar": "missed, with an error in a change of 37% (45% among films), against a bar of 15% and 90% for predicting no change", "least_change_taken_as_resolved": "45%"}, "Tauc gap": {"bar": "missed, with an error in a change of 23%, against a bar of 9% and 39% for predicting no change", "least_change_taken_as_resolved": "26%"}, "mean bond length": {"bar": "missed, with an error in a change of 2.7% among films, against a bar of 2% and 22% for predicting no change", "least_change_taken_as_resolved": "4%"}, "mean coordination number": {"bar": "missed, with an error in a change of 13% (15% among films), against a bar of 10% and 69% for predicting no change", "least_change_taken_as_resolved": "17%"}}}, "atoms_in_the_cell": {"Ca": 6, "O": 64, "Si": 29}, "density_g_per_cm3": 2.348, "youngs_modulus_gpa": 64.0, "mean_coordination": 4.171, "mean_bond_length_angstrom": 1.763, "formation_energy_ev_per_atom": -3.049, "bulk_modulus_gpa": 39.329, "shear_modulus_gpa": 26.042, "failures": [], "structure_from_the_learned_potential": {"cubic_cell_side_angstrom": 11.395, "positions_angstrom": {"Ca": [[2.429, 7.386, 9.192], [9.92, 11.375, 1.469], [6.947, 1.017, 3.123], [5.58, 6.052, 9.303], [3.279, 5.392, 0.398], [1.383, 9.563, 7.127]], "O": [[5.507, 5.918, 0.21], [8.443, 9.268, 7.395], [10.36, 5.739, 10.714], [1.481, 6.497, 10.978], [10.832, 8.265, 11.239], [7.401, 4.111, 1.037], [2.565, 1.057, 4.916], [0.806, 9.135, 9.204], [5.874, 2.025, 1.253], [8.424, 1.634, 1.412], [2.802, 0.173, 7.405], [5.325, 3.56, 9.478], [1.998, 9.811, 2.88], [7.389, 8.091, 3.717], [5.018, 10.46, 10.403], [0.617, 9.801, 5.214], [9.583, 6.834, 3.602], [2.75, 2.387, 9.141], [4.472, 9.138, 2.969], [4.001, 3.434, 7.307], [10.113, 11.287, 6.991], [0.196, 1.657, 5.756], [9.067, 7.348, 8.97], [7.714, 5.701, 10.391], [11.334, 10.84, 11.301], [6.268, 10.281, 4.41], [7.733, 2.717, 4.083], [7.391, 5.429, 3.973], [1.314, 2.793, 3.623], [8.617, 4.314, 6.011], [2.451, 4.955, 2.72], [3.192, 9.509, 0.555], [4.622, 8.08, 9.231], [4.541, 5.835, 6.62], [8.813, 10.071, 4.992], [5.024, 0.869, 6.183], [11.213, 6.54, 1.641], [2.578, 11.323, 9.973], [3.783, 0.636, 0.839], [0.823, 6.919, 3.894], [3.434, 3.958, 4.892], [9.611, 9.859, 9.646], [7.437, 2.334, 10.477], [5.948, 1.186, 8.625], [9.41, 4.85, 8.481], [7.528, 0.251, 6.706], [3.8, 2.566, 2.701], [8.102, 10.483, 2.55], [5.063, 8.13, 5.482], [5.998, 3.954, 5.59], [0.318, 0.287, 3.43], [5.551, 10.191, 7.823], [7.07, 8.958, 9.607], [3.38, 5.144, 9.336], [2.74, 7.781, 6.951], [2.755, 7.392, 2.066], [7.765, 6.582, 1.603], [7.439, 3.238, 8.015], [3.261, 6.658, 4.555], [3.713, 10.236, 5.282], [3.626, 3.262, 0.195], [10.936, 9.036, 2.882], [0.623, 1.021, 8.345], [9.93, 2.493, 7.555]], "Si": [[2.27, 6.474, 3.338], [7.729, 9.66, 3.842], [8.741, 10.573, 6.517], [8.018, 6.686, 3.209], [7.465, 4.046, 4.855], [9.173, 5.905, 9.664], [0.61, 10.029, 3.678], [4.23, 2.184, 1.149], [3.531, 0.297, 5.941], [8.56, 8.876, 8.958], [3.629, 10.865, 11.134], [10.947, 7.38, 2.979], [11.12, 9.607, 10.334], [11.388, 6.778, 0.05], [6.038, 0.255, 7.32], [6.563, 2.562, 9.166], [2.193, 0.931, 8.768], [1.047, 1.403, 4.418], [7.357, 2.538, 0.69], [10.908, 1.289, 7.174], [3.761, 3.643, 8.915], [3.838, 7.17, 5.982], [8.882, 3.719, 7.475], [3.112, 8.997, 2.087], [2.77, 3.522, 3.492], [4.518, 4.288, 6.052], [4.892, 9.409, 4.519], [7.035, 5.595, 0.533], [5.527, 9.397, 9.272]]}}, "structure_relaxed_by_dft": {"cubic_cell_side_angstrom": 11.37, "positions_angstrom": {"Ca": [[2.396, 7.321, 9.137], [9.909, 11.363, 1.425], [6.934, 1.002, 3.11], [5.569, 6.065, 9.271], [3.275, 5.406, 0.409], [1.373, 9.537, 7.119]], "O": [[5.494, 5.941, 0.204], [8.422, 9.253, 7.407], [10.325, 5.722, 10.722], [1.474, 6.494, 10.958], [10.79, 8.25, 11.258], [7.355, 4.098, 1.026], [2.55, 1.051, 4.875], [0.755, 9.074, 9.173], [5.858, 1.997, 1.23], [8.408, 1.631, 1.413], [2.79, 0.184, 7.37], [5.329, 3.573, 9.477], [1.997, 9.803, 2.872], [7.372, 8.068, 3.686], [5.014, 10.451, 10.382], [0.633, 9.85, 5.21], [9.562, 6.784, 3.623], [2.755, 2.365, 9.152], [4.47, 9.099, 2.958], [3.992, 3.422, 7.323], [10.083, 11.263, 6.983], [0.179, 1.66, 5.731], [9.075, 7.35, 8.977], [7.694, 5.68, 10.354], [0.004, 10.811, 11.28], [6.27, 10.265, 4.38], [7.704, 2.701, 4.07], [7.338, 5.411, 3.949], [1.3, 2.799, 3.608], [8.603, 4.319, 5.977], [2.465, 4.943, 2.717], [3.19, 9.48, 0.55], [4.567, 8.072, 9.199], [4.529, 5.82, 6.625], [8.804, 10.014, 4.991], [5.007, 0.876, 6.14], [11.212, 6.507, 1.669], [2.566, 11.254, 9.919], [3.741, 0.645, 0.817], [0.835, 6.88, 3.929], [3.416, 3.935, 4.903], [9.555, 9.856, 9.694], [7.44, 2.322, 10.441], [5.931, 1.205, 8.587], [9.415, 4.868, 8.443], [7.506, 0.249, 6.676], [3.796, 2.557, 2.692], [8.124, 10.46, 2.537], [5.087, 8.119, 5.489], [5.984, 3.938, 5.594], [0.299, 0.295, 3.392], [5.525, 10.175, 7.799], [7.023, 8.898, 9.585], [3.373, 5.142, 9.339], [2.727, 7.768, 6.913], [2.729, 7.375, 2.059], [7.78, 6.561, 1.586], [7.427, 3.27, 7.995], [3.302, 6.652, 4.529], [3.712, 10.209, 5.251], [3.642, 3.28, 0.183], [10.918, 8.991, 2.909], [0.618, 1.026, 8.32], [9.907, 2.499, 7.54]], "Si": [[2.278, 6.455, 3.341], [7.732, 9.632, 3.821], [8.719, 10.542, 6.506], [8.003, 6.657, 3.198], [7.438, 4.036, 4.839], [9.16, 5.896, 9.647], [0.607, 10.02, 3.666], [4.216, 2.181, 1.136], [3.514, 0.295, 5.905], [8.531, 8.865, 8.971], [3.608, 10.833, 11.099], [10.932, 7.338, 3.011], [11.09, 9.577, 10.33], [11.359, 6.762, 0.078], [6.013, 0.265, 7.286], [6.558, 2.574, 9.137], [2.186, 0.923, 8.746], [1.027, 1.403, 4.392], [7.34, 2.525, 0.679], [10.877, 1.29, 7.153], [3.756, 3.633, 8.937], [3.85, 7.159, 5.968], [8.871, 3.732, 7.445], [3.105, 8.975, 2.08], [2.766, 3.51, 3.492], [4.504, 4.267, 6.061], [4.901, 9.385, 4.503], [7.019, 5.59, 0.521], [5.491, 9.378, 9.247]]}}, "run_times": ["melt and quench on the learned potential PET-MAD-S 1.6 (with VASP's single points, to correct its pressure), 6 runs (99 to 101 atoms): 4,565 to 6,835 s each on 4 vCPUs (AMD EPYC, Intel Xeon).", "r²SCAN+rVV10 relaxation in VASP, 6 runs (99 to 101 atoms): 615 to 2,117 s each on 16 vCPUs (AMD EPYC).", "r²SCAN response to a field in VASP, 4 runs (99 to 101 atoms): 809 to 2,072 s each on 16 vCPUs (AMD EPYC, Intel Xeon).", "r²SCAN+rVV10 force constants in VASP, 4 runs (99 to 101 atoms): 473 to 941 s each on 16 vCPUs (AMD EPYC, Intel Xeon).", "r²SCAN+rVV10 elastic constants in VASP, 6 runs (99 to 101 atoms): 702 to 1,150 s each on 16 vCPUs (AMD EPYC, Intel Xeon).", "HSE06 levels in VASP, 4 runs (99 to 101 atoms): 124 to 231 s each on 16 vCPUs (AMD EPYC).", "r²SCAN optical spectrum in VASP, 4 runs (99 to 101 atoms): 560 to 824 s each on 16 vCPUs (AMD EPYC).", "r²SCAN response to a field in VASP (again, by damped steps, as the Born charges had missed their sum rule) (99 atoms): 1,522 s on 16 vCPUs (AMD EPYC)."]}